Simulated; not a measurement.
{"formula": "YInTe3", "space_group": "Ama2", "property": "barrier to an ion's migration", "of": {"ion": "Te", "charge": -2, "mechanism": "interstitial", "path": "the easiest"}, "method": {"name": "a search for hops in the learned potential PET-MAD, which gave no path to be calculated in r²SCAN+rVV10", "program": "UPET 0.3.1 and ASE 3.30", "known_error": "For insulators' own interstitials we have compared only four barriers with measurements, and plain r²SCAN was 0.2 to 0.4 eV too low for F in three fluorites, and 0.06 for Ag in AgBr."}, "notes": ["Within one search, any second potential only recalculates the energies, with no atom moved, and its figures aren't given here.", "The values leave out spin–orbit coupling.", "The remaining notes are on the crystal's structure and ground state.", "Without spin–orbit coupling, a narrow gap in r²SCAN+rVV10 of a compound of Sb, Te, Hg or Tl can be too wide as well as too narrow.", "With spin–orbit coupling a gap in r²SCAN+rVV10 is usually too narrow, so it needn't be nearer the real one than the gap without."], "values": {"barrier_eV": null}, "structure": {"cell": {"a": 4.418, "b": 23.582, "c": 7.241}, "sites": [["Y", "4b", 0.25, 0.1684, 0], ["In", "4b", 0.25, 0.3759, 0.0702], ["Te", "4b", 0.25, 0.0679, 0.7297], ["Te", "4b", 0.25, 0.2709, 0.2661], ["Te", "4b", 0.25, 0.3966, 0.6966]], "relaxed_in": "r²SCAN+rVV10", "starting_structure": "a calculated one from the Alexandria database"}, "ground_state": {"method": "r²SCAN+rVV10", "program": "dft", "energy_above_hull_meV_per_atom": 41, "magnetic_order": "none"}, "notes_on_the_results": {"notes": ["No barrier is given, since in the learned potential PET-MAD the atoms round the interstitial rearrange too far for it to be followed from site to site, which can be a sign that the crystal itself is unstable. That rests on structures that the potential relaxed and DFT didn't."]}, "run_times": {"this_property": ["The learned potential PET-MAD, relaxations and nudged elastic bands for an interstitial's hops, unfinished (81 atoms): 2.2 min on 16 vCPUs (AMD EPYC)."]}}